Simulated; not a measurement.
{"formula": "Ni5GaAl4", "space_group": "P4/mmm", "property": "Bader charges", "method": {"name": "r²SCAN, with Bader's analysis of the density", "program": "our DFT code", "known_error": "In our tests on over 100 crystals, our DFT code's and VASP's mean charges of an element differed by 0.01 e in the median, and by about 0.3 e at most, in perchlorates, where our DFT code's match a calculation with all the electrons."}, "notes": ["Sites are numbered by element in the order of the structure's list, and are given only where an element's atoms differ by 0.05 e or more.", "A Bader charge is not an oxidation state: in a salt it's usually smaller, and in an alloy it also counts how the atoms share the space.", "Our own script averages the atoms' charges, and gives any maximum of the density on a bond between two like atoms of a non-metal or metalloid to those atoms.", "Electrons between the atoms, as in an electride, count as an atom's unless the density has a maximum there."], "structure": {"cell": {"a": 2.87, "c": 14.293}, "sites": [["Ni", "1a", 0, 0, 0], ["Ni", "2g", 0, 0, 0.1998], ["Ni", "2g", 0, 0, 0.3994], ["Ga", "1d", 0.5, 0.5, 0.5], ["Al", "2h", 0.5, 0.5, 0.0999], ["Al", "2h", 0.5, 0.5, 0.2995]], "relaxed_in": "r²SCAN", "starting_structure": "a calculated one from the Alexandria database"}, "values": {"mean_charges_e": {"Ni": -1.56, "Ga": 0.28, "Al": 1.88}, "charges_of_unlike_sites_e": {"Ni1": -1.87, "Ni2": -1.87, "Ni3": -1.1}, "mean_basin_volumes_Å3": {"Ni": 16.5, "Ga": 12.0, "Al": 5.8}}, "ground_state": {"method": "r²SCAN", "program": "our DFT code", "energy_above_hull_meV_per_atom": 6, "magnetic_order": "none"}, "run_times": {"this_property": ["Our DFT code, r²SCAN single point with Bader charges (10 atoms, 864 k-points): 33 s on 4 vCPUs (AMD EPYC)."]}}